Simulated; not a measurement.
{"formula": "ZnNiF6", "space_group": "R-3", "property": "quasiparticle band gap", "method": {"name": "G₀W₀ from r²SCAN with the DFT code's correction for the incomplete basis and the self-energy's off-diagonal terms, without phonons or spin–orbit coupling, but for the values that name the coupling", "program": "The DFT code, with the basis correction and the off-diagonal terms from", "known_error": "In our tests on 9 compounds of Fe, Co or Ni, G₀W₀ from r²SCAN with the basis correction and the self-energy's diagonal alone missed 9 measured band gaps by 0.3 eV on average (by 35% in the median) and by 0.4 at worst, and was too wide in 8 and too narrow in 1. Spin–orbit coupling was included in 7 of those tests. This record also has the off-diagonal terms, which usually narrow the gaps of Zn's oxides. With them, we have no test against measurement on like compounds."}, "notes": ["If the gap lies between d levels of Ni, it is among the least sure in GW, and can change by over 0.5 eV with the functional that GW starts from.", "For the gap with spin–orbit coupling, each band edge is moved as the coupling moves it in r²SCAN.", "Excitons absorb light below this gap: in our calculations on halides by 0.1 eV in a network with a narrow gap, as in PbI₂, and by 0.5 to 2.3 eV where the gap is wide or the complexes are separate, as in NaCl, LiF and Cs₂TiBr₆.", "Coordinates of k are in the reciprocal axes of the conventional cell."], "caution": "Some of these results are doubtful; see the notes after them.", "values": {"band_gap_eV": 3.65, "gap_type": "direct, or nearly so", "valence_top_at": "zone-boundary point k = (0, 0.5, 1)", "conduction_bottom_at": "zone-boundary point k = (0, 0.5, 1)", "least_direct_gap_eV": 3.65, "numerical_error_eV": 0.25, "quasiparticle_weight_at_valence_top": 0.65, "quasiparticle_weight_at_conduction_bottom": 0.66, "gap_between_the_same_states_in_r²SCAN_eV": 1.89, "gap_between_the_same_states_with_bare_exchange_eV": 15.8, "band_gap_with_spin_orbit_eV": 3.65, "least_direct_gap_with_spin_orbit_eV": 3.65}, "structure": {"cell": {"a": 4.839, "c": 13.084}, "sites": [["Zn", "3a", 0, 0, 0], ["Ni", "3b", 0, 0, 0.5], ["F", "18f", 0.0175, 0.3087, 0.5788]], "relaxed_in": "r²SCAN+U (U = 2.4 eV on Ni)", "starting_structure": "a calculated one from the Materials Project"}, "ground_state": {"method": "r²SCAN+U", "program": "dft", "energy_above_hull_meV_per_atom": 0, "band_gap_eV": 2.1, "magnetic_order": "none"}, "notes_on_the_results": {"notes": ["G₀W₀ starts from r²SCAN without the U, whose gap on this structure is 1.89 eV.", "Other k-points, in another valley or along a flat band, lie so near an edge in energy that whether the gap is direct is too close to tell. Taken at face value, the valence band is 0.06 eV lower at a point near k = (0.56, −0.33, 0.56) than at the zone-boundary point k = (0, 0.5, 1).", "On 64 k-points, with the screening and the empty bands cut off at 100 eV, G₀W₀'s gap is an unconverged 3.86 eV between the two states that form the edges with the basis correction, but before the bands mix. Extrapolating the mesh, from 27 and 64 points, changes that by −0.02 eV. The DFT code's own correction for the incomplete basis, taken from two further runs on that finer mesh, one without it and one with it and with the program's own choice of bands and screening cutoff, changes it by −0.19 eV. The self-energy's off-diagonal terms, which let the bands mix, are from one more run on that mesh, and change the gap by +0.01 eV. The numerical error is about ±0.25 eV, mostly from the basis. The basis's share of that error isn't measured for this crystal, but is taken as 40% of the correction, and at least 0.25 eV. That of the mixing isn't estimated, and is left out.", "Where r²SCAN mixes Zn's filled 3d levels into the valence top, the off-diagonal terms can undo part of that and raise the top, though no second code has checked by how much.", "The weights Z, the gaps between the same states and any remark on the bands' order are for the states before they mix.", "The compact d levels of Ni and Zn converge very slowly with the basis in GW, so where they form a band edge, the gap rests on the DFT code's correction for that basis, and may be off by a few tenths of an eV. Its accuracy isn't established for Zn, where the error may be larger.", "Spin–orbit coupling changes r²SCAN's gap by under 0.02 eV.", "The quasiparticle equation is linearised, but for the off-diagonal terms' effect, which is the difference between its roots with and without them. The weights Z are from the runs without the basis correction.", "The DFT code gives the quasiparticle levels and their correction for the basis, and our own scripts extrapolate them in k-points and interpolate them onto a denser mesh of k-points."]}, "run_times": {"this_property": ["G₀W₀@r²SCAN quasiparticle energies with their ground state, 2 runs (8 atoms, 237 bands, 100 eV screening cutoff): 16 s (3×3×3 k-mesh) and 34 s (4×4×4 k-mesh) on 4 vCPUs (Intel Xeon).", "r²SCAN+U single point with band energies, 2 runs (8 atoms, 448 k-points): 9 s (bands at 1 k-point) and 16 s (bands at 15 k-points) on 4 vCPUs (Intel Xeon).", "G₀W₀@r²SCAN quasiparticle energies without the basis correction, with their ground state (8 atoms, 4×4×4 k-mesh, 237 bands, 100 eV screening cutoff): 46 s on 4 vCPUs (Intel Xeon).", "G₀W₀@r²SCAN quasiparticle energies with the basis correction, with their ground state (8 atoms, 4×4×4 k-mesh, 175 bands, 101 eV screening cutoff): 25 s on 4 vCPUs (Intel Xeon).", "G₀W₀@r²SCAN quasiparticle energies with the basis correction and off-diagonal terms, with their ground state (8 atoms, 4×4×4 k-mesh, 175 bands, 101 eV screening cutoff): 48 s on 4 vCPUs (Intel Xeon).", "r²SCAN single point, 2 runs (8 atoms): 7 s (100 k-points) and 8 s (448 k-points) on 4 vCPUs (AMD EPYC).", "r²SCAN single point with band energies, 3 runs (8 atoms, 100 k-points): from 6 s (bands at 30 k-points) to 10 s (bands at 145 k-points) on 4 vCPUs (AMD EPYC), summing to 23 s.", "r²SCAN+SOC single point with band energies (8 atoms, 100 k-points, with a search for the band edges over many further k-points): 5 s on 16 vCPUs (AMD EPYC).", "r²SCAN single point with band energies (8 atoms, 100 k-points, bands at 1 k-point): 4 s on 4 vCPUs (Intel Xeon).", "Together these used 17 vCPU-minutes."]}}